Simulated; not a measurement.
{"formula": "Na4FeCl6F", "space_group": "F-43m", "property": "refractive index and optical absorption", "method": {"name": "r²SCAN+U+rVV10 by independent particles, moved to HSE06's gap, without excitons, local fields, phonons or spin–orbit coupling", "program": "dft", "known_error": "We have no test on magnets, and in our tests on 54 other crystals with direct gaps over 1.2 eV, it missed the refractive index measured below the gap by 3% on average."}, "notes": ["In a magnet one shift for all transitions is crude, and those within an ion's own shell, which colour many such crystals, are missing. Its magnetic order, with its orbitals, has less symmetry than the given structure, and so adds to any difference between polarisations. Domains, or warmth, would average that part out.", "The onsets share the error of HSE06's gap. In our tests on 44 magnetic insulators of 3d metals, HSE06 missed the measured gap, mostly an edge of absorption, by 0.7 eV on average, and was usually too wide.", "The remaining notes are on the crystal's structure and ground state.", "In our tests on five chlorides and bromides, the gap in r²SCAN with a U was up to 1.5 eV too narrow. We have tested no fluoride, whose gap may be several eV too narrow.", "r²SCAN+U+rVV10 can choose the wrong magnetic order, or give one to a crystal that really has none."], "caution": "Some of these results are doubtful; see the notes after them.", "structure": {"cell": {"a": 11}, "sites": [["Na", "16e", 0.3619, 0.3619, 0.3619], ["Fe", "4a", 0, 0, 0], ["Cl", "24f", 0.2189, 0, 0], ["F", "4c", 0.25, 0.25, 0.25]], "relaxed_in": "r²SCAN+U+rVV10 (U = 2.5 eV on Fe)", "starting_structure": "a calculated one, made by putting other elements into a structure from the Materials Project or the Crystallography Open Database and relaxing it with the learned potential PET-OMat"}, "values": {"refractive_index_at_long_wavelengths": 1.59, "electronic_permittivity": 2.52, "refractive_index_at_589_nm": 1.64, "abbe_number": 13, "onset_of_direct_absorption_at_1_per_μm_eV": 3.28, "onset_above_band_gap_eV": 0.05, "onset_of_direct_absorption_at_10_per_μm_eV": 3.72, "direct_absorption_at_589_nm_per_μm": 0, "efficiency_of_an_ideal_solar_cell_0.5_μm_thick_by_direct_absorption_percent": 2.3}, "ground_state": {"method": "r²SCAN+U+rVV10", "program": "dft", "energy_above_hull_meV_per_atom": 155, "magnetic_order": "antiferromagnetic"}, "notes_on_the_results": {"notes": ["Every transition is moved up by 0.81 eV, which makes the least direct gap 3.22 eV, as in HSE06. That is also its band gap.", "The transition across r²SCAN+U+rVV10's least direct gap is forbidden or nearly so: its Kane energy 2|p|²/m is under 0.01 eV. The first transition at that point whose mean Kane energy is 1 eV or more lies 2.26 eV higher.", "The polarisations' onsets lie close together: their spread, from where one reaches 1 per μm to where all do, is 0.03 eV.", "Up to 10 eV, the mean ε₂, smoothed by 0.1 eV, has peaks of 3.3 at 3.9 eV, 2.8 at 5.5 eV and 0.75 at 7.7 eV.", "The order of its spins splits polarisations that the given structure makes alike, so the spread of the onsets is unsure, and the birefringence may owe something to that order."]}, "run_times": {"this_property": ["HSE06 single point with band energies (24 atoms, 18 k-points, bands at 5 k-points, spin-polarised): 53 s on 32 vCPUs (AMD EPYC).", "r²SCAN+U+rVV10 single point with independent-particle optics (24 atoms, 64 k-points, 229 bands, k·p interpolation between the k-points, spin-polarised): 3.2 min on 16 vCPUs (Intel Xeon).", "r²SCAN+U+rVV10 single point with independent-particle optics (24 atoms, 64 k-points, 1 k-point for the optics, 54 empty bands, spin-polarised): 41 s on 16 vCPUs (AMD EPYC).", "Together these used 90 vCPU-minutes."]}}